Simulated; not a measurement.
{"formula": "TlAg2VS4", "space_group": "I-42m", "property": "spin–orbit splittings at the band edges", "method": {"name": "r²SCAN with spin–orbit coupling", "program": "dft", "known_error": "In our tests on 11 semiconductors with no atom heavier than tellurium, r²SCAN's split-off energies were typically 5% under the measured ones (in Carrier and Wei, arXiv:cond-mat/0403409), while its gaps are usually too narrow, and its spin splittings have had only one test against measurement (Sakano et al., arXiv:1205.3005)."}, "notes": ["The bands, and so the gap, were made self-consistent with spin–orbit coupling, with no atom moved.", "Coordinates of k are in the reciprocal axes of the conventional cell.", "The remaining notes are on the crystal's structure and ground state.", "r²SCAN puts Cu's and Ag's filled d levels too high, so such a compound's gap is typically 0.6 to 1.1 eV too narrow, and can close."], "values": {"r²SCAN_gap_without_the_coupling_eV": 0.25, "r²SCAN_gap_with_the_coupling_eV": 0.26, "valence_top_at": "zone-boundary point k = (0, 0, 1)", "conduction_bottom_at": "zone-boundary point k = (0, 0, 1)", "valence_spin_splitting_meV": 0, "valence_spin_splitting_coefficient_α_eV_Å": "under 0.05", "conduction_spin_splitting_meV": 0, "conduction_spin_splitting_coefficient_α_eV_Å": "under 0.05"}, "structure": {"cell": {"a": 6.588, "c": 8.651}, "sites": [["Tl", "2a", 0, 0, 0], ["Ag", "4d", 0, 0.5, 0.25], ["V", "2b", 0, 0, 0.5], ["S", "8i", 0.1895, 0.1895, 0.3556]], "relaxed_in": "r²SCAN", "starting_structure": "a calculated one from the Alexandria database"}, "ground_state": {"method": "r²SCAN", "program": "dft", "energy_above_hull_meV_per_atom": 27, "magnetic_order": "none"}, "notes_on_the_results": {"notes": ["Without the coupling, neither edge is a threefold level that lies clear of the other bands, so no split-off energy is given.", "Spins at the valence edge: the band's two branches lie within 1 meV of each other. Near the zone-boundary point k = (0, 0, 1) they have no splitting that is linear in k, or one with a coefficient under 0.05 eV Å. The fit gives about 0.025, which is too small to be resolved here.", "Spins at the conduction edge: the band's two branches lie within 1 meV of each other. Near the zone-boundary point k = (0, 0, 1) they have no splitting that is linear in k, or one with a coefficient under 0.05 eV Å. The fit gives about 0.009, which is too small to be resolved here."]}, "run_times": {"this_property": ["r²SCAN+SOC single point with band energies (8 atoms, 72 k-points, with a search for the band edges over many further k-points): 22 s on 16 vCPUs (Intel Xeon)."]}}